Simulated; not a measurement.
{"formula": "WIrZn", "space_group": "P4/nmm", "property": "electric field gradients and quadrupole couplings", "method": {"name": "r²SCAN", "program": "dft", "known_error": "These runs use's own PAW data, which differ from the ground state's."}, "notes": ["The gradients are for atoms at rest. Vzz is the tensor's principal value of largest size. A coupling is the size of eQVzz/h, for the isotope's tabulated quadrupole moment Q (Stone, IAEA, INDC(NDS)-0833, 2021).", "Spin–orbit coupling is left out, which can move the gradients at and beside W and Ir. In our tests it moved some heavy elements' by next to nothing, and Bi's in Bi₂Se₃ by over half.", "We haven't compared a gradient at W with measurement, so the known error doesn't cover it."], "caution": "Some of these results are doubtful; see the notes after them.", "structure": {"origin_choice": 2, "cell": {"a": 2.814, "c": 11.009}, "sites": [["W", "2c", 0.25, 0.25, 0.0978], ["Ir", "2c", 0.25, 0.25, 0.7385], ["Zn", "2c", 0.25, 0.25, 0.419]], "relaxed_in": "r²SCAN", "starting_structure": "a calculated one from the Alexandria database"}, "values": {"sites": {"W": {"Vzz_1e21_V_per_m2": -3.09, "asymmetry": 0.0}, "Ir": {"Vzz_1e21_V_per_m2": 7.5, "asymmetry": 0.0, "Vzz_axis": "along c", "isotope": "191Ir", "quadrupole_coupling_size_MHz": 148, "highest_NQR_line_MHz": 74.0}, "Zn": {"Vzz_1e21_V_per_m2": 1.65, "asymmetry": 0.0, "isotope": "67Zn", "quadrupole_coupling_size_MHz": 4.87, "highest_NQR_line_MHz": 1.46}}}, "ground_state": {"method": "r²SCAN", "program": "dft", "energy_above_hull_meV_per_atom": 47, "magnetic_order": "none"}, "notes_on_the_results": {"notes": ["By Löwdin's projections in the DFT code, Ir's d orbitals hold 8.14 electrons, and dxy + dx²−y² − (dxz + dyz)/2 − dz² is −0.09, with z along the axis of Vzz. These counts move charge from anions to cations, so they compare only between sites with like neighbours, and to about 0.03 electron. A positive imbalance makes Vzz more positive, but uneven p orbitals, which aren't counted, often outweigh it.", "The gradient at Ir is less sure than the known error says.", "At W and Zn, a coarser mesh of k-points may change the gradient by up to a quarter, or by 0.04 × 10²¹ V/m² where it is small."]}, "run_times": {"this_property": ["r²SCAN single point with electric field gradients (6 atoms, 4,410 k-points): 23 s on 4 vCPUs (Intel Xeon).", "r²SCAN single point with electric field gradients on a coarser k-mesh as a check (6 atoms, 2,048 k-points): 38 s on 4 vCPUs (Intel Xeon).", "r²SCAN single point (6 atoms, 972 k-points): 16 s on 4 vCPUs (AMD EPYC).", "Together these used 5.1 vCPU-minutes."]}}